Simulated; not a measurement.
{"formula": "K3In3SnS8", "space_group": "R-3m", "property": "band gap", "method": {"name": "HSE06, without phonons or spin–orbit coupling, but for the values that name the coupling", "program": "dft", "known_error": "In our tests on 150 semiconductors to which it gave 1 to 4 eV, HSE06 missed the measured gap by 0.3 eV on average, and was up to about 1 eV too narrow in ionic ones."}, "notes": ["HSE06's band edges were sought on its k-mesh, at points where the ground state's bands lie at or near their edges, and where its own levels pointed to a narrower gap. So a place that symmetry doesn't fix is usually taken from those bands, and is only rough.", "The change that spin–orbit coupling makes to the gap is from HSE06 made self-consistent with it.", "Coordinates of k are in the reciprocal axes of the conventional cell."], "values": {"band_gap_eV": 2.33, "gap_type": "indirect", "valence_top_at": "near k = (0.33, 0, 0.58)", "conduction_bottom_at": "Γ", "least_direct_gap_eV": 2.5, "least_direct_gap_at": "Γ", "band_gap_with_spin_orbit_eV": 2.34, "least_direct_gap_with_spin_orbit_eV": 2.48}, "structure": {"cell": {"a": 7.618, "c": 22.252}, "sites": [["K", "9d", 0.5, 0, 0.5], ["In", "9e", 0.5, 0, 0], ["Sn", "3a", 0, 0, 0], ["S", "6c", 0, 0, 0.2686], ["S", "18h", 0.1635, 0.8365, 0.0646]], "relaxed_in": "r²SCAN+rVV10", "starting_structure": "a calculated one from the Alexandria database"}, "ground_state": {"method": "r²SCAN+rVV10", "program": "dft", "energy_above_hull_meV_per_atom": 6, "band_gap_eV": 1.74, "band_gap_with_spin_orbit_eV": 1.74, "magnetic_order": "none"}, "run_times": {"this_property": ["HSE06 single point with band energies, 2 runs (15 atoms): 13 s (16 k-points, bands at 1 k-point) and 37 s (25 k-points, bands at 4 k-points) on 16 vCPUs (Intel Xeon).", "HSE06+SOC single point with band energies (15 atoms, 16 k-points, bands at 1 k-point): 46 s on 32 vCPUs (Intel Xeon).", "Together these used 38 vCPU-minutes."]}}